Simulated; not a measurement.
{"formula": "BaAl2As2", "space_group": "P2_1/c", "property": "band gap under pressure", "method": {"name": "r²SCAN+rVV10, from cells of slightly less and more volume with the shape and atoms relaxed, at 0 K", "program": "dft", "known_error": "In our tests of r²SCAN on nine mostly stiff crystals without moments, the gap's dE/d ln V was on average 1.0 eV from the measured one and its dE/dP 7 meV per GPa, though a soft crystal's error per GPa can be many times that."}, "notes": ["The remaining notes are on the crystal's structure and ground state.", "The gap in r²SCAN+rVV10 is typically 20 to 30% too narrow, by our tests."], "values": {"gap_slope_with_pressure_meV_per_GPa": 26.4, "gap_slope_with_log_volume_eV": -1.17, "least_direct_gap_slope_with_log_volume_eV": -1.41, "hydrostatic_bulk_modulus_GPa": 44.2}, "structure": {"cell": {"a": 7.598, "b": 9.882, "c": 7.598, "beta": 115.22}, "sites": [["Ba", "4e", 0.0851, 0.096, 0.2771], ["Al", "4e", 0.4402, 0.7108, 0.8755], ["Al", "4e", 0.4413, 0.0062, 0.7662], ["As", "4e", 0.2315, 0.6827, 0.0545], ["As", "4e", 0.2895, 0.1172, 0.9644]], "relaxed_in": "r²SCAN+rVV10", "starting_structure": "a guess, made by putting other elements into another crystal's structure, and relaxing or resizing it with learned potentials"}, "ground_state": {"method": "r²SCAN+rVV10", "program": "dft", "energy_above_hull_meV_per_atom": 13, "band_gap_eV": 1.27, "magnetic_order": "none"}, "notes_on_the_results": {"notes": ["With 2% less and more volume (steps of 0.02 in ln V), and the shape and atoms relaxed, the pressure changes by +0.92 and −0.85 GPa, which is a bulk modulus of 44.2 GPa. Each 1% of volume changes a by 0.38%, b by 0.41% and c by 0.20%, and the angles too.", "The r²SCAN+rVV10 gap changes by +24 meV when squeezed and by −23 meV when stretched, so dE/d ln V is −1.17 eV and dE/dP is 26.4 meV per GPa.", "The least direct gap changes by +29 meV when squeezed and by −28 meV when stretched, so its dE/d ln V is −1.41 eV and its dE/dP is 31.8 meV per GPa."]}, "run_times": {"this_property": ["r²SCAN+rVV10 relaxation in a fixed cell, 7 runs (20 atoms, 90 k-points): from 14 s (1 step) to 76 s (5 steps) on 16 vCPUs, summing to 4.3 min.", "r²SCAN+rVV10 single point with band energies, 3 runs (20 atoms, 3×3×3 k-mesh): from 12 s (bands at 45 k-points) to 24 s (bands at 77 k-points) on 16 vCPUs (AMD EPYC), summing to 55 s.", "Together these used 83 vCPU-minutes."]}}